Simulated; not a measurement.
{"formula": "BaLaMgRuO6", "space_group": "I-4", "property": "phonon spectrum", "method": {"name": "harmonic phonons by finite displacements in r²SCAN", "program": "Our DFT code for the forces and phonopy 4.13 for the interpolation, with our own scripts for the force constants and sums", "known_error": "In our tests of r²SCAN, 11 of 136 crystals with a measured structure had an imaginary mode, and in 7 crystals whose lowest mode was at 20i to 73i cm⁻¹, VASP's lay within 9 cm⁻¹ of it."}, "notes": ["The force constants are from frozen waves at 6 distinct wavevectors, on a superlattice that is at least 11 Å across.", "Its magnetic state has less symmetry than its space group, as has any distortion that comes with it, which can split modes, and where it makes two kinds of one named point, the softer is listed.", "The LO–TO splitting is from Born charges and ε∞ found by perturbation theory in our DFT code with PBEsol+U, on the crystal as relaxed in PBEsol+U, with a U of 3.5 eV on Ru, so the longitudinal modes and the highest frequency are less sure than the rest.", "The zone's boundary is listed only where a wave doubles the cell.", "The dispersion's lines are in the reciprocal axes of the conventional cell, and run from Γ up to the wave that doubles the primitive cell. A point with * is interpolated, which is least sure for the lowest branches, and can make a real mode imaginary. At ζ = 0 the longitudinal modes have their shift for that direction. The moments make some equivalent directions unlike. Each line is only one of those, and its indices don't say which.", "A negative frequency is an imaginary one.", "Wavevectors q are in the reciprocal axes of the conventional cell.", "The remaining notes are on the crystal's structure and ground state.", "r²SCAN can choose the wrong magnetic order, or give one to a crystal that really has none."], "caution": "Some of these results are doubtful; see the notes after them.", "structure": {"cell": {"a": 5.605, "c": 8.063}, "sites": [["Ba", "2a", 0, 0, 0], ["La", "2b", 0, 0, 0.5], ["Mg", "2c", 0, 0.5, 0.25], ["Ru", "2d", 0, 0.5, 0.75], ["O", "4f", 0, 0.5, 0.5074], ["O", "8g", 0.2007, 0.215, 0.7346]], "relaxed_in": "r²SCAN", "starting_structure": "a calculated one from the Materials Project"}, "values": {"has_imaginary_modes": true, "most_imaginary_frequency_cm-1": -44, "most_imaginary_at": "Γ", "highest_frequency_cm-1": 728, "optical_frequencies_at_gamma_cm-1": [-44, -40, 127, 127, 128, 154, 155, 166, 225, 293, 296, 327, 327, 328, 329, 365, 366, 366, 400, 401, 402, 538, 540, 573, 574, 585, 728], "frequencies_at_zone_boundary_cm-1": {"q = (0, 0, 1)": [44, 47, 86, 110, 110, 130, 152, 155, 203, 211, 213, 224, 299, 300, 306, 319, 320, 338, 356, 358, 399, 399, 444, 451, 542, 571, 571, 615, 663, 696], "q = (1/2, 0, 1/2)": [53, 80, 88, 98, 110, 117, 144, 162, 181, 188, 213, 229, 280, 312, 321, 324, 331, 342, 357, 364, 386, 391, 448, 466, 513, 517, 585, 591, 706, 711], "q = (1/2, 1/2, 0)": [59, 83, 85, 112, 118, 124, 147, 153, 168, 191, 246, 251, 294, 299, 305, 314, 327, 333, 346, 363, 397, 403, 447, 456, 542, 572, 578, 601, 653, 701]}, "dispersion_cm-1": {"(ζ, 0, 0)": {"ζ = 0": [-43, 0, 0, 0, 33, 127, 129, 134, 154, 166, 184, 225, 294, 297, 327, 327, 329, 360, 366, 366, 395, 400, 401, 441, 538, 540, 574, 585, 666, 728], "ζ = 1/2*": [45, 79, 91, 96, 119, 122, 146, 157, 174, 185, 205, 229, 290, 303, 321, 333, 338, 345, 354, 362, 387, 396, 447, 450, 512, 545, 582, 595, 683, 717], "ζ = 1": [44, 47, 86, 110, 110, 130, 152, 155, 203, 211, 213, 224, 299, 300, 306, 319, 320, 338, 356, 358, 399, 399, 444, 451, 542, 571, 571, 615, 663, 696]}, "(ζ, ζ, 0)": {"ζ = 0": [-43, 0, 0, 0, 34, 127, 128, 135, 154, 166, 184, 225, 293, 298, 327, 328, 329, 360, 365, 366, 395, 400, 402, 441, 538, 540, 574, 585, 666, 728], "ζ = 1/4*": [42, 67, 77, 89, 112, 120, 122, 145, 163, 176, 206, 236, 301, 306, 314, 324, 330, 334, 355, 362, 401, 404, 429, 445, 543, 552, 572, 583, 669, 724], "ζ = 1/2": [59, 83, 85, 113, 118, 124, 147, 154, 169, 194, 246, 250, 293, 300, 304, 314, 328, 335, 347, 362, 398, 404, 447, 457, 545, 572, 578, 601, 655, 704]}, "(0, 0, ζ)": {"ζ = 0": [-44, -40, 0, 0, 0, 127, 129, 137, 154, 155, 193, 225, 293, 296, 327, 328, 328, 357, 365, 366, 397, 401, 402, 458, 538, 541, 573, 574, 675, 728], "ζ = 1/2*": [35, 39, 89, 91, 104, 118, 138, 139, 170, 171, 203, 225, 299, 301, 314, 323, 323, 330, 361, 362, 402, 403, 426, 455, 537, 564, 572, 572, 678, 721], "ζ = 1": [44, 47, 86, 110, 110, 130, 152, 155, 203, 211, 213, 224, 299, 300, 306, 319, 320, 338, 356, 358, 399, 399, 444, 451, 542, 571, 571, 615, 663, 696]}}, "density_of_states": {"bin_width_cm-1": 40, "percent_of_modes": [1, 6, 10, 9, 7, 6, 1, 10, 14, 9, 2, 6, 2, 4, 7, 0, 1, 5, 1], "percent_imaginary": 0.1}, "mean_frequency_cm-1": null, "zero_point_energy_meV_per_atom": null, "vibrational_entropy_J_per_K_mol_atoms": null, "isochoric_heat_capacity_J_per_K_mol_atoms": null}, "ground_state": {"method": "r²SCAN", "program": "our DFT code", "energy_above_hull_meV_per_atom": 14, "magnetic_order": "antiferromagnetic"}, "notes_on_the_results": {"notes": ["There are imaginary modes at 1 of the 6 wavevectors that were calculated. The lowest calculated mode is 44i cm⁻¹ at Γ. It has 75% of its kinetic energy on O and 21% on La. O moves furthest. So the crystal would distort at 0 K, unless zero-point motion prevents it. Heat can make such a structure stable, which harmonic phonons can't show.", "The optical frequencies at Γ are without the shift of the longitudinal modes, which takes none above the highest.", "The sums over the modes don't count as values, since they need every mode to be real. With every imaginary mode taken as a real one of the same size, the sums over the zone give a mean frequency of 320 cm⁻¹, a zero-point energy of 59.5 meV per atom, and at 298 K an entropy of 22.2 and a heat capacity of 19.9 J/(K·mol of atoms). The lowest gap in the spectrum runs from 251 to 279 cm⁻¹.", "The forces are those of its calculated antiferromagnetic order at 0 K.", "The remaining notes are on the crystal's structure and ground state.", "Without a U, the gap in r²SCAN of a compound with moments on an open d shell can be several times too narrow.", "The ground state leaves out spin–orbit coupling, which is strong on Ru, and can change or remove the moments, and with them the order and any gap."]}, "run_times": {"this_property": ["Our DFT code, r²SCAN single point, 61 runs (spin-polarised): from 33 s (20 atoms, 108 k-points) to 6.9 min (40 atoms, 54 k-points) on 4 vCPUs, summing to 2.2 h.", "Our DFT code, r²SCAN single point, 83 runs (spin-polarised): from 12 s (20 atoms, 108 k-points) to 64 s (40 atoms, 54 k-points) on 16 vCPUs, summing to 41 min.", "Our DFT code, r²SCAN single point, 7 runs (spin-polarised): from 3 s (20 atoms, 108 k-points) to 4 s (40 atoms, 54 k-points) on one H100 GPU, summing to 27 s.", "Our DFT code, PBEsol+U single point (20 atoms, 32 k-points, spin-polarised): 3 s on one H100 GPU.", "Our DFT code, PBEsol+U single point (20 atoms, 150 k-points, spin-polarised): 69 s on 4 vCPUs (Intel Xeon 6975P-C).", "Our DFT code, PBEsol+U relaxation (20 atoms, 32 k-points, spin-polarised, 6 steps): 67 s on 4 vCPUs (Intel Xeon Platinum 8259CL).", "Our DFT code, PBEsol+U single point with band energies, 2 runs (20 atoms, 150 k-points, spin-polarised): 38 s (bands at 15 k-points) and 96 s (bands at 89 k-points) on 4 vCPUs (AMD EPYC 9R45).", "Our DFT code, PBEsol+U single point with band energies (20 atoms, 150 k-points, bands at 34 k-points, spin-polarised): 16 s on 16 vCPUs (AMD EPYC).", "Our DFT code, PBEsol+U DFPT permittivity and Born charges with their ground state (20 atoms, 96 k-points, 384-point k-mesh for the field's response in a reduced basis, spin-polarised): 5.0 min on 16 vCPUs (AMD EPYC).", "phonopy, phonon spectrum and thermal properties from given force constants (10 atoms): 5 s on 4 vCPUs (AMD EPYC).", "phonopy, phonon density of states from given force constants (10 atoms): 4 s on 4 vCPUs (AMD EPYC).", "phonopy, phonon dispersion from given force constants (10 atoms): 1 s on 4 vCPUs (AMD EPYC).", "Together these used 21 vCPU-hours and 31 s of an H100."]}}